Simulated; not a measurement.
{"formula": "V6FeSi", "space_group": "Pm-3", "property": "electric field gradients and quadrupole couplings", "method": {"name": "r²SCAN", "program": "dft", "known_error": "In our tests on 74 crystals, none a known magnet or with a U, 83 quadrupole couplings lay typically 10% from the measured ones, but small ones can be far off, and in four salts with nearly degenerate d orbitals Fe's Mössbauer splittings were mostly 1.6 to 3 times too large."}, "notes": ["The gradients are for atoms at rest. Vzz is the tensor's principal value of largest size. A coupling is the size of eQVzz/h, for the isotope's tabulated quadrupole moment Q (Stone, IAEA, INDC(NDS)-0833, 2021).", "The gradients are those of the magnetic state, whose order, uneven filling of the orbitals or slight distortion can give a site a gradient or an asymmetry that the structure's symmetry forbids. Where it makes a site's atoms differ, the largest is given. An NQR line leaves out the hyperfine field of that order, which would split it.", "The remaining notes are on the crystal's structure and ground state.", "r²SCAN puts the magnetic metals Cr, Fe and Co too low in energy beside many of their compounds, so one that has been made can seem unstable, most of all where that element is among its competing phases.", "r²SCAN can give a metal moments that are too large, or that the real one lacks, and can choose the wrong order."], "caution": "Some of these results are doubtful; see the notes after them.", "structure": {"cell": {"a": 4.655}, "sites": [["V", "6f", 0.2461, 0, 0.5], ["Fe", "1a", 0, 0, 0], ["Si", "1b", 0.5, 0.5, 0.5]], "relaxed_in": "r²SCAN", "starting_structure": "a guess, made by putting other elements into a known structure and scaling its cell"}, "values": {"sites": {"V": {"Vzz_1e21_V_per_m2": -3.62, "asymmetry": 0.99, "isotope": "51V", "quadrupole_coupling_size_MHz": 4.56, "highest_NQR_line_MHz": 0.873}, "Fe": {"Vzz_1e21_V_per_m2": 0.0}, "Si": {"Vzz_1e21_V_per_m2": 0.0}}}, "ground_state": {"method": "r²SCAN", "program": "dft", "energy_above_hull_meV_per_atom": 17, "magnetic_order": "antiferromagnetic"}, "notes_on_the_results": {"notes": ["By Löwdin's projections, V's d orbitals hold 4.07 electrons, and dxy + dx²−y² − (dxz + dyz)/2 − dz² is +0.10, with z along the axis of Vzz. These counts move charge from anions to cations, so they compare only between sites with like neighbours, and to about 0.03 electron. A positive imbalance makes Vzz more positive, but uneven p orbitals, which aren't counted, often outweigh it.", "Where the asymmetry is near 1, Vzz's sign and axis say little."]}, "run_times": {"this_property": ["r²SCAN single point with electric field gradients, 2 runs (16 atoms, spin-polarised): 16 s (432 k-points) and 25 s (10×10×10 k-mesh) on 16 vCPUs (AMD EPYC).", "r²SCAN single point (16 atoms, 432 k-points, spin-polarised): 19 s on 16 vCPUs (AMD EPYC).", "Together these used 16 vCPU-minutes."]}}